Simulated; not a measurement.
{"formula": "Pd8Ga2Sb", "space_group": "C2/m", "property": "optical response and colour of a metal", "method": {"name": "r²SCAN", "program": "dft", "known_error": "In our tests on 21 metals, its reflectance near 633 nm missed the measured one by 4 percentage points in the median, but by 19 to 28 in copper, TiN and AuAl₂, and in an earlier test by 38 in VN."}, "notes": ["The spectrum is that of independent particles, without local fields or spin–orbit coupling. The free electrons' damping isn't calculated, but taken as 0.1 eV. The transitions between bands are smeared by 0.1 eV, and their lifetimes, which would smooth peaks and dips, are left out.", "A reflectance is a flat surface's at normal incidence, and the colour is that of its mirror reflection in daylight. They and ε are means over polarisations. The film is free-standing and has that mean ε, and the sunlight is AM1.5G. The sphere is far smaller than the wavelength, and a value for a range is a mean over photon energy.", "The lowest plasmon is taken as the first energy at which ε₁ rises through zero with an ε₂ under 2, or under 5 if that zero is sharp."], "structure": {"cell": {"a": 14.278, "b": 4.08, "c": 6.213, "beta": 109.51}, "sites": [["Pd", "4i", 0.0977, 0, 0.4687], ["Pd", "4i", 0.1741, 0, 0.9405], ["Pd", "4i", 0.3194, 0, 0.7333], ["Pd", "4i", 0.4678, 0, 0.2491], ["Ga", "4i", 0.3034, 0, 0.323], ["Sb", "2a", 0, 0, 0]], "relaxed_in": "r²SCAN", "starting_structure": "a calculated one from the Alexandria database"}, "values": {"unscreened_plasma_energy_of_free_electrons_eV": 5.01, "least_unscreened_plasma_energy_over_polarisations_eV": 4.49, "polarisation_of_plasmon_and_onset": "in the direction in which the crystal conducts best", "lowest_plasmon_eV": null, "interband_onset_eV": null, "reflectance_percent": {"450 nm": 49, "550 nm": 55, "633 nm": 58, "650 nm": 59}, "permittivity_at_633_nm": {"ε1": -5.5, "ε2": 16}, "interband_ε2": {"0.5 eV": 80, "0.75 eV": 44, "1 eV": 27, "1.25 eV": 22, "1.5 eV": 19, "2 eV": 15, "3 eV": 10, "5 eV": 6.4}, "plasmonic_quality_−ε1/ε2_at_633_nm": 0.35, "colour_CIELAB": {"L*": 79, "a*": 0, "b*": 6, "C*": 6}, "sunlight_absorbed_by_an_opaque_piece_percent": 37, "daylight_through_a_10_nm_film_percent": 30, "width_of_hyperbolic_range_eV": 0.0, "absorption_of_a_small_sphere_in_water_um2_per_um3": {"400 to 700 nm": 21, "700 to 1350 nm": 5.8}, "mean_interband_ε2_from_800_to_2500_nm": 34}, "ground_state": {"method": "r²SCAN", "program": "dft", "energy_above_hull_meV_per_atom": 26, "magnetic_order": "none"}, "notes_on_the_results": {"notes": ["The free electrons' plasma energy is 5.01 eV (5.4 at 6° from c, 5.1 along b and 4.5 nearly perpendicular to the bc plane). The plasmon is given for light polarised in the direction in which the crystal conducts best. That polarisation's ε₁ first rises through zero at 5.87 eV, but with an ε₂ of 4.9 that is too damped to count as a plasmon. With such a loss a zero counts only if its width is under a fifth of its energy, and this one's width is more than that energy. That polarisation has no plasmon up to 24 eV.", "For light polarised in the direction in which the crystal conducts best, the ε₂ of the transitions between bands is already over 1 at 0.3 eV, the lowest energy that is looked at, so no onset is given.", "At 633 nm, depending on the polarisation, the reflectance runs from 56 to 63%, a contrast of 7 points.", "The absorption of a small sphere of it in water has no strong, clear peak between 0.5 and 5 eV, but rises to 65 μm² per μm³ by 5 eV. The sphere's plasmon needs ε₁ near −3.5 and a small ε₂.", "From 4.57 eV to 5.75 eV, ε₁ is negative for one polarisation and positive for another, and that is the widest of several such stretches. But to count as hyperbolic it has to be larger in size than ε₂ in both, and no such range is 0.05 eV wide. Within that stretch it comes nearest at 4.96 eV, where ε is −0.58 + 6.6i at 42° from c and 0.29 + 6.3i along b."]}, "run_times": {"this_property": ["r²SCAN single point with independent-particle optics (11 atoms, 384 k-points, 187 bands, k·p interpolation between the k-points): 93 s on 16 vCPUs (AMD EPYC)."]}}